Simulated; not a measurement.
{"formula": "Tl2HI2", "space_group": "C2/m", "property": "effective masses", "method": {"name": "r²SCAN+rVV10 without spin–orbit coupling or phonons, as the bare bands' conductivity masses, averaged over each edge's carriers at 300 K", "program": "The DFT code and BoltzTraP2 26.3.1", "known_error": "Without spin–orbit coupling, masses in compounds of Tl, Pb, Bi, Po or At can be far off, and in our tests on two lead chalcogenides were about four times the measured ones or more."}, "notes": ["A carrier's mass is the harmonic mean over directions.", "The distance to the next band is the least at one k-point, among the states within 0.1 eV of the edge.", "Spin–orbit coupling on its heavy atoms can change the masses markedly.", "Coordinates of k are in the reciprocal axes of the conventional cell.", "The remaining notes are on the crystal's structure and ground state.", "Without spin–orbit coupling, the gap in r²SCAN+rVV10 of a halide of Tl or Pb is typically about 10% too narrow.", "With spin–orbit coupling a gap in r²SCAN+rVV10 is usually too narrow, so it needn't be nearer the real one than the gap without."], "structure": {"cell": {"a": 10.64, "b": 7.825, "c": 8.169, "beta": 96.64}, "sites": [["Tl", "8j", 0.1009, 0.2365, 0.7313], ["H", "4g", 0, 0.4524, 0], ["I", "4i", 0.1813, 0, 0.0978], ["I", "4i", 0.3318, 0, 0.5968]], "relaxed_in": "r²SCAN+rVV10", "starting_structure": "a calculated one from the Alexandria database"}, "values": {"electron_mass_mₑ": 0.49, "electron_masses_by_direction_mₑ": {"at 6° from [101]": 0.35, "along b": 0.39, "at 21° from [10−1]": 1.3}, "electron_density_of_states_mass_mₑ": 1.3, "effective_density_of_conduction_states_at_300_K_per_cm3": 3.5e+19, "conduction_bottom_at": "near k = (0.83, 0, 0.19)", "distance_to_the_next_conduction_band_eV": 0.64, "hole_mass_mₑ": 1.0, "hole_masses_by_direction_mₑ": {"at 2° from the normal to the bc plane": 0.59, "along b": 1.5, "at 2° from c": 1.9}, "hole_density_of_states_mass_mₑ": 1.2, "effective_density_of_valence_states_at_300_K_per_cm3": 3.3e+19, "valence_top_at": "zone-boundary point k = (1, 0, 0)", "distance_to_the_next_valence_band_eV": 0.01}, "ground_state": {"method": "r²SCAN+rVV10", "program": "dft", "energy_above_hull_meV_per_atom": 67, "magnetic_order": "none"}, "run_times": {"this_property": ["r²SCAN+rVV10 single point with band energies, 5 runs (10 atoms, 30 k-points): from 9 s (bands at 57 k-points) to 22 s (bands at 260 k-points) on 16 vCPUs, summing to 85 s.", "r²SCAN+rVV10 single point with band energies, 2 runs (10 atoms, 30 k-points): 7 s (bands at 1 k-point) and 12 s (bands at 24 k-points) on 4 vCPUs (Intel Xeon).", "BoltzTraP2, band interpolation and Boltzmann transport (10 atoms, 4 bands, 588 irreducible k-points): 33 s on 4 vCPUs (AMD EPYC).", "Together these used 26 vCPU-minutes."]}}